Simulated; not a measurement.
{"formula": "EuY2F8", "space_group": "Cm", "property": "Bader charges", "method": {"name": "r²SCAN, with Bader's analysis of the density", "program": "our DFT code", "known_error": "In our tests on over 100 crystals, our DFT code's and VASP's mean charges of an element differed by 0.01 e in the median, and by about 0.3 e at most, in perchlorates, where our DFT code's match a calculation with all the electrons."}, "notes": ["A Bader charge is not an oxidation state: in a salt it's usually smaller, and in an alloy it also counts how the atoms share the space.", "Our own script averages the atoms' charges, and gives any maximum of the density on a bond between two like atoms of a non-metal or metalloid to those atoms.", "The remaining notes are on the crystal's structure and ground state.", "r²SCAN can make the volume of a compound of divalent Eu 5% too small.", "r²SCAN puts europium's filled 4f states too high, so the real gap may be much wider than r²SCAN's.", "r²SCAN can choose the wrong magnetic order, or give one to a crystal that really has none."], "caution": "The crystal's structure or ground state is in some doubt; see the notes after the results.", "values": {"mean_charges_e": {"Eu": 1.74, "Y": 2.41, "F": -0.82}, "mean_basin_volumes_Å3": {"Eu": 18.1, "Y": 11.6, "F": 13.1}}, "structure": {"cell": {"a": 6.903, "b": 10.259, "c": 4.215, "beta": 101.96}, "sites": [["Eu", "2a", 0, 0, 0], ["Y", "4b", 0.0031, 0.322, 0.4538], ["F", "2a", 0.3842, 0, 0.1611], ["F", "2a", 0.6243, 0, 0.7458], ["F", "4b", 0.0002, 0.2479, 0.9513], ["F", "4b", 0.1906, 0.1358, 0.5185], ["F", "4b", 0.3123, 0.364, 0.3749]], "relaxed_in": "r²SCAN", "starting_structure": "a calculated one from the Alexandria database"}, "ground_state": {"method": "r²SCAN", "program": "our DFT code", "energy_above_hull_meV_per_atom": 13, "magnetic_order": "ferromagnetic", "kind_of_order_is_decided_in_this_method": false}, "notes_on_the_results": {"notes": ["The remaining notes are on the crystal's structure and ground state.", "The magnetic order is undecided, since the lowest states are too close to rank with confidence.", "The gap depends on the order: in r²SCAN and on the same k-points, another state, with opposed spins and no net moment, has a gap that is 0.05 eV wider."]}, "run_times": {"this_property": ["Our DFT code, r²SCAN single point with Bader charges (11 atoms, 288 k-points, spin-polarised): 77 s on 16 vCPUs (Intel Xeon)."]}}